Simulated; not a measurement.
{"material": "amorphous SiO₂/largely crystalline HfO₂ with an oxide layer of 75% B and 25% P", "family": "dipole layers between amorphous silica and largely crystalline hafnia", "design": {"dopant": "P", "codopant": "B", "share": 75}, "added_cations_1e14_per_cm2": {"B": 5.44, "P": 1.81}, "method": "Learned potentials made this structure. NEP89 quenched the two films, and PET-MAD relaxed them, and then, with every mass set to 25 u, melted the middle of the stack at 5000 K, held it at 3200 K for 4.5 ps, cooled it to 1400 K in 9 ps and then to 100 K, and relaxed it. r²SCAN at 500 eV (PAW, Γ point, dipole correction) then relaxed it for up to 12 steps, towards 0.12 eV/Å. Atoms tagged 0 stayed where the potentials put them, and those tagged 2 moved as one body. The undoped stacks' and crystalline oxides' values were calculated beforehand in the DFT code, with the same PAW files. A threshold shift is the vacuum step of a blank, which is the same stack with a layer of HfO₂, less this stack's. In trials with P alone, no chain of bonds joined the silica to the hafnia in 3 of 16 cells. The shift of such a cell is that of two separate faces with the oxide between them, and not of a bonded gate stack.", "check_against_measurements": "This method missed its check: for six elements, differences between mean shifts were 0.32 V off, where 0.25 was allowed and predicting no change gives 0.44. That supports a large change's direction, and not its size. The other quantities are unchecked. No measured shift was compared for B. No measured shift was compared for P.", "limits": "There is no silicon channel, gate metal or fixed charge, and the layer was put at the interface by hand. The potentials have no explicit long-range electrostatics. PET-MAD's energies favour large dipoles more than r²SCAN's do, so it probably exaggerates differences between layers. The slab's free faces can set its gap. The melt's height is fixed by an assumed volume for each oxide, which the added thickness mostly repeats.", "note": "This is one small glass. Its step scatters from glass to glass by 0.6 to 1.2 V, depending on the layer, so only the mean of many is a prediction. A state's shares are as the DFT code divides it among the atoms, and another division would give other shares.", "zero_of_the_shifts": "The blank only adds HfO₂ to HfO₂, which should shift nothing, yet its vacuum step lies 0.26 ± 0.05 V from that of the stack with no layer, for an unknown cause. So the zero of these shifts is unsure by about that much, and those from the blank were mostly more negative than the measured ones.", "threshold_shift_of_all_cells_V": {"mean": -0.31, "standard_error": 0.099, "cells": 124, "mean_from_the_stack_with_no_layer": -0.061}, "r2SCAN": {"vacuum_step_hafnia_less_silica_eV": -1.493, "slab_gap_eV": 4.345, "highest_filled_state_shares": {"O": 0.95, "Si": 0.0, "Hf": 0.02, "B": 0.01, "P": 0.02}, "lowest_empty_state_shares": {"O": 0.39, "Si": 0.0, "Hf": 0.6, "B": 0.0, "P": 0.0}, "threshold_shift_V": 0.348, "largest_force_left_eV_per_angstrom": 0.114, "dopants": {"B": {"effective_coordination_number": 2.96, "oxygen_bond_angstrom": 1.364, "share_of_its_oxygens_on_Si": 0.33, "share_of_its_oxygens_on_Hf": 0.47}, "P": {"effective_coordination_number": 3.86, "oxygen_bond_angstrom": 1.538, "share_of_its_oxygens_on_Si": 0.12, "share_of_its_oxygens_on_Hf": 0.62}}, "Si_O_Si_bridges": 45, "oxygens_on_one_Si": 6, "O_O_bonds": 0}, "structure_from_the_learned_potentials": {"cell_angstrom": [10.5, 10.5, 29.0], "elements": "O O O O O O O O O Si O O Si Si O Si Si Si O O O O O O O Si O O O O O Si O O O O O O O O O O Si Si Si O Si O O O Si O O O Si Si O O Si Si Si O Si O Si Si O O Si O Si Si O Hf O O Hf Hf Hf O O Hf Hf O O O O Hf O O O O Hf Hf Hf Hf Hf O O O O Hf Hf O O O Hf O Hf O O O Hf Hf O O Hf O O Hf O Hf O O O Hf Hf O O O O O O Hf O O O O O O O O O O O O B O O O O O O B B O O B P O P B O O B O", "tags": "0110111011010100010100100010011100100001110011011111110100010000010011112111221212211112112211111122211222221222112122222212122111112212221211111111111111111111111111", "positions_angstrom": [[2.528, 2.356, 7.748], [2.503, 8.058, 10.929], [9.531, 0.859, 10.543], [9.384, 2.866, 5.475], [2.996, 2.58, 12.27], [8.876, 3.65, 11.365], [9.422, 3.398, 14.681], [5.701, 1.542, 8.133], [4.045, 1.773, 10.071], [2.272, 8.656, 9.447], [9.777, 0.232, 5.745], [9.29, 6.432, 12.212], [1.121, 2.605, 8.522], [0.356, 2.993, 14.048], [4.651, 5.591, 5.206], [5.046, 5.304, 8.36], [5.757, 1.38, 6.521], [9.86, 9.881, 9.782], [10.267, 6.33, 7.561], [7.984, 1.623, 12.59], [6.161, 8.542, 7.863], [0.676, 4.146, 8.366], [4.397, 8.68, 12.602], [8.3, 8.687, 6.194], [2.06, 7.514, 8.346], [2.782, 2.344, 6.13], [2.678, 0.102, 11.636], [6.246, 7.569, 5.42], [6.214, 5.723, 7.328], [9.087, 8.699, 10.654], [0.996, 9.667, 9.636], [8.747, 5.264, 11.148], [2.756, 3.814, 5.442], [6.211, 10.37, 6.046], [6.598, 2.036, 10.483], [10.495, 1.789, 7.681], [9.468, 9.701, 8.2], [2.093, 6.323, 6.036], [4.251, 1.66, 5.907], [3.746, 9.208, 8.957], [1.466, 2.123, 10.066], [5.868, 8.81, 10.389], [6.706, 8.83, 6.366], [8.045, 3.649, 6.062], [2.876, 9.046, 12.156], [5.39, 2.645, 12.709], [3.29, 5.213, 6.024], [7.184, 8.329, 12.5], [0.088, 2.177, 12.66], [4.774, 6.692, 9.184], [2.735, 1.606, 10.981], [5.403, 4.001, 9.254], [5.893, 0.156, 12.289], [7.436, 6.26, 10.806], [1.117, 7.121, 7.075], [6.466, 1.623, 12.042], [1.428, 1.684, 5.481], [7.371, 4.934, 5.234], [9.78, 4.975, 8.327], [9.272, 2.052, 11.7], [6.162, 5.963, 5.723], [6.855, 2.518, 6.085], [9.676, 9.382, 6.629], [8.59, 4.231, 7.502], [10.389, 1.69, 6.049], [5.115, 8.288, 9.066], [3.717, 4.89, 7.554], [0.492, 8.458, 6.384], [5.836, 9.085, 11.978], [9.569, 5.459, 9.8], [5.399, 2.386, 9.456], [8.248, 7.561, 11.531], [3.548, 9.063, 23.794], [3.363, 4.215, 18.322], [9.156, 3.356, 18.92], [1.04, 6.685, 14.36], [1.8, 2.662, 23.364], [1.8, 7.911, 23.362], [0.098, 4.689, 18.153], [7.051, 6.622, 23.731], [3.857, 2.498, 19.236], [3.549, 5.247, 22.264], [5.3, 7.91, 23.363], [1.413, 3.232, 18.83], [8.78, 5.783, 18.084], [4.783, 8.816, 15.704], [7.12, 5.414, 20.115], [0.053, 10.497, 22.263], [0.012, 8.828, 16.526], [1.951, 5.686, 18.148], [0.047, 3.813, 23.788], [5.298, 9.377, 21.975], [1.991, 1.474, 19.629], [5.302, 1.109, 19.657], [5.137, 6.617, 19.639], [0.015, 9.578, 18.448], [7.293, 4.299, 18.259], [7.446, 10.265, 16.541], [0.05, 6.623, 23.73], [3.551, 1.373, 23.737], [1.8, 4.126, 21.972], [6.769, 8.851, 17.727], [3.508, 9.58, 17.179], [8.802, 9.381, 21.971], [1.802, 1.4, 21.782], [8.803, 6.652, 21.776], [8.8, 2.66, 23.357], [0.05, 9.064, 23.788], [8.625, 1.586, 19.652], [7.047, 3.811, 23.784], [5.296, 1.398, 21.776], [7.051, 1.371, 23.727], [8.727, 7.007, 19.676], [1.88, 6.985, 19.711], [5.3, 6.649, 21.779], [6.728, 7.842, 19.533], [5.298, 2.661, 23.358], [8.799, 4.13, 21.969], [8.805, 1.401, 21.775], [0.049, 5.246, 22.262], [1.802, 6.648, 21.779], [7.05, 10.495, 22.262], [0.023, 0.546, 20.055], [3.55, 3.814, 23.79], [3.603, 7.864, 19.953], [7.049, 5.246, 22.262], [3.55, 10.496, 22.268], [0.05, 5.599, 20.039], [3.291, 0.698, 15.912], [5.154, 10.242, 18.134], [3.49, 5.287, 20.145], [3.528, 0.227, 20.227], [1.802, 9.375, 21.97], [8.801, 7.913, 23.359], [7.119, 0.217, 20.139], [3.549, 6.622, 23.734], [0.05, 1.372, 23.734], [5.297, 4.128, 21.968], [1.83, 0.257, 18.083], [7.05, 9.062, 23.787], [6.761, 2.498, 19.1], [3.866, 2.589, 14.444], [0.132, 8.131, 19.854], [0.402, 5.141, 16.161], [6.654, 7.318, 16.384], [4.64, 7.615, 17.692], [1.228, 8.338, 16.641], [2.976, 3.138, 16.596], [8.788, 1.484, 15.709], [8.675, 8.644, 18.406], [4.462, 6.208, 15.47], [1.885, 8.702, 13.373], [9.166, 0.682, 17.896], [4.084, 2.604, 13.091], [0.831, 5.421, 14.908], [1.093, 4.424, 13.961], [1.842, 8.322, 17.911], [8.432, 0.627, 16.686], [5.108, 7.335, 16.14], [5.293, 4.974, 18.212], [2.854, 2.098, 15.511], [8.622, 2.84, 15.641], [2.185, 8.257, 15.664], [1.402, 2.022, 14.935], [1.704, 7.839, 14.401], [7.811, 3.547, 16.463]]}, "structure_after_r2SCAN": {"cell_angstrom": [10.5, 10.5, 29.0], "elements": "O O O O O O O O O Si O O Si Si O Si Si Si O O O O O O O Si O O O O O Si O O O O O O O O O O Si Si Si O Si O O O Si O O O Si Si O O Si Si Si O Si O Si Si O O Si O Si Si O Hf O O Hf Hf Hf O O Hf Hf O O O O Hf O O O O Hf Hf Hf Hf Hf O O O O Hf Hf O O O Hf O Hf O O O Hf Hf O O Hf O O Hf O Hf O O O Hf Hf O O O O O O Hf O O O O O O O O O O O O B O O O O O O B B O O B P O P B O O B O", "tags": "0110111011010100010100100010011100100001110011011111110100010000010011112111221212211112112211111122211222221222112122222212122111112212221211111111111111111111111111", "positions_angstrom": [[2.528, 2.356, 7.748], [2.434, 8.021, 10.969], [9.513, 0.84, 10.575], [9.384, 2.866, 5.475], [2.946, 2.533, 12.276], [8.821, 3.638, 11.368], [9.267, 3.504, 14.664], [5.701, 1.542, 8.133], [4.031, 1.778, 10.065], [2.261, 8.628, 9.481], [9.777, 0.232, 5.745], [9.307, 6.415, 12.212], [1.121, 2.605, 8.522], [0.222, 3.1, 14.074], [4.651, 5.591, 5.206], [5.046, 5.304, 8.36], [5.757, 1.38, 6.521], [9.855, 9.869, 9.79], [10.267, 6.33, 7.561], [7.939, 1.615, 12.613], [6.161, 8.542, 7.863], [0.676, 4.146, 8.366], [4.418, 8.607, 12.546], [8.3, 8.687, 6.194], [2.06, 7.514, 8.346], [2.782, 2.344, 6.13], [2.702, 0.06, 11.611], [6.246, 7.569, 5.42], [6.214, 5.723, 7.328], [9.092, 8.672, 10.649], [0.988, 9.652, 9.645], [8.746, 5.252, 11.154], [2.756, 3.814, 5.442], [6.211, 10.37, 6.046], [6.561, 2.038, 10.514], [10.495, 1.789, 7.681], [9.468, 9.701, 8.2], [2.093, 6.323, 6.036], [4.251, 1.66, 5.907], [3.754, 9.177, 9.036], [1.453, 2.093, 10.06], [5.943, 8.775, 10.379], [6.706, 8.83, 6.366], [8.045, 3.649, 6.062], [2.892, 9.014, 12.167], [5.332, 2.567, 12.778], [3.29, 5.213, 6.024], [7.207, 8.307, 12.52], [0.016, 2.225, 12.709], [4.783, 6.682, 9.196], [2.727, 1.573, 10.972], [5.403, 3.996, 9.246], [5.882, 0.114, 12.271], [7.441, 6.246, 10.821], [1.117, 7.121, 7.075], [6.422, 1.596, 12.065], [1.428, 1.684, 5.481], [7.371, 4.934, 5.234], [9.78, 4.975, 8.327], [9.226, 2.047, 11.722], [6.162, 5.963, 5.723], [6.855, 2.518, 6.085], [9.676, 9.382, 6.629], [8.59, 4.231, 7.502], [10.389, 1.69, 6.049], [5.136, 8.273, 9.081], [3.717, 4.89, 7.554], [0.492, 8.458, 6.384], [5.862, 9.045, 11.966], [9.57, 5.43, 9.805], [5.387, 2.384, 9.457], [8.26, 7.542, 11.539], [3.381, 9.175, 23.858], [3.196, 4.35, 18.371], [8.985, 3.496, 18.984], [1.046, 6.768, 14.444], [1.632, 2.774, 23.428], [1.633, 8.023, 23.426], [-0.064, 4.814, 18.195], [6.884, 6.734, 23.795], [3.681, 2.635, 19.29], [3.381, 5.359, 22.328], [5.132, 8.023, 23.427], [1.254, 3.355, 18.853], [8.629, 5.932, 18.141], [4.637, 9.025, 15.777], [6.968, 5.531, 20.17], [-0.114, 10.61, 22.327], [-0.17, 8.857, 16.639], [1.781, 5.822, 18.203], [-0.12, 3.925, 23.852], [5.131, 9.49, 22.039], [1.826, 1.604, 19.692], [5.134, 1.266, 19.726], [4.966, 6.75, 19.696], [-0.159, 9.692, 18.534], [7.138, 4.436, 18.303], [7.246, 10.495, 16.693], [-0.117, 6.736, 23.794], [3.384, 1.485, 23.801], [1.633, 4.239, 22.036], [6.594, 9.048, 17.852], [3.327, 9.725, 17.255], [8.635, 9.494, 22.035], [1.634, 1.512, 21.846], [8.636, 6.764, 21.84], [8.632, 2.772, 23.421], [-0.117, 9.177, 23.852], [8.46, 1.725, 19.724], [6.88, 3.923, 23.848], [5.129, 1.511, 21.84], [6.884, 1.484, 23.792], [8.558, 7.129, 19.744], [1.71, 7.101, 19.785], [5.132, 6.762, 21.843], [6.558, 7.965, 19.623], [5.131, 2.773, 23.422], [8.632, 4.242, 22.033], [8.638, 1.514, 21.839], [-0.118, 5.358, 22.326], [1.635, 6.761, 21.843], [6.883, 10.607, 22.326], [-0.139, 0.667, 20.133], [3.382, 3.926, 23.854], [3.436, 7.983, 20.029], [6.881, 5.359, 22.326], [3.382, 10.608, 22.332], [-0.106, 5.709, 20.098], [3.129, 0.854, 16.002], [4.964, 10.396, 18.229], [3.32, 5.41, 20.203], [3.361, 0.369, 20.294], [1.635, 9.487, 22.034], [8.634, 8.025, 23.423], [6.95, 0.35, 20.19], [3.382, 6.734, 23.798], [-0.117, 1.484, 23.798], [5.13, 4.24, 22.032], [1.669, 0.382, 18.155], [6.883, 9.175, 23.852], [6.606, 2.632, 19.142], [3.746, 2.678, 14.466], [-0.038, 8.25, 19.942], [0.283, 5.205, 16.185], [6.526, 7.551, 16.463], [4.493, 7.782, 17.75], [1.069, 8.432, 16.745], [2.882, 3.312, 16.613], [8.644, 1.652, 15.807], [8.495, 8.814, 18.531], [4.366, 6.434, 15.486], [1.977, 8.75, 13.456], [9.047, 0.836, 17.977], [4.013, 2.579, 13.118], [0.745, 5.506, 14.946], [0.967, 4.526, 13.97], [1.687, 8.441, 18.01], [8.275, 0.815, 16.794], [4.988, 7.55, 16.195], [5.129, 5.113, 18.271], [2.731, 2.246, 15.554], [8.482, 3.002, 15.672], [2.036, 8.429, 15.769], [1.266, 2.173, 15.013], [1.698, 7.929, 14.497], [7.688, 3.739, 16.49]]}, "run_times": ["melt and quench of 2 cells with the learned potential PET-MAD, 64 runs (166 atoms): 1,981 to 5,864 s each on 4 vCPUs (AMD EPYC, Intel Xeon).", "r²SCAN relaxation, 127 runs (166 atoms): 99 to 917 s each on 16 vCPUs (AMD EPYC, Intel Xeon).", "HSE06 single point, 4 runs (166 atoms): 399 to 1,049 s each on 16 vCPUs (AMD EPYC, Intel Xeon)."]}